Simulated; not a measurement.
{"formula": "VCr2C", "space_group": "Cmcm", "property": "plasma frequency and Fermi velocity", "method": {"name": "r²SCAN", "program": "The DFT code and BoltzTraP2 26.3.1", "known_error": "In our tests on 28 metals, its plasma frequencies missed the measured ones by 13% in the median and were mostly too high, most of all in the magnets Fe and FeSn, at 1.7 and 2.6 times the measured."}, "notes": ["BoltzTraP2 interpolated the bands from 1120 irreducible k-points. The sums over the Fermi surface are at 300 K, without spin–orbit coupling. The plasma frequency is Drude's, unscreened. All electrons are taken to have one mean free path λ, which isn't calculated. Correlations that make electrons heavier are left out.", "The remaining notes are on the crystal's structure and ground state.", "r²SCAN puts the magnetic metals Cr, Fe and Co too low in energy beside many of their compounds, so one that has been made can seem unstable, most of all where that element is among its competing phases."], "structure": {"cell": {"a": 2.883, "b": 8.332, "c": 6.569}, "sites": [["V", "4c", 0, 0.0552, 0.25], ["Cr", "8f", 0, 0.3499, 0.0568], ["C", "4c", 0, 0.7604, 0.25]], "relaxed_in": "r²SCAN", "starting_structure": "a calculated one from the Alexandria database"}, "values": {"plasma_frequency_eV": 3.59, "rms_fermi_velocity_1e5_m_per_s": 2.6, "resistivity_times_mean_free_path_1e-16_ohm_m2": 10.8, "lowest_plasma_frequency_eV": 2.82, "highest_plasma_frequency_eV": 4.45, "resistivity_times_mean_free_path_along_best_axis_1e-16_ohm_m2": 7.56, "resistivity_times_mean_free_path_along_worst_axis_1e-16_ohm_m2": 15.8}, "ground_state": {"method": "r²SCAN", "program": "dft", "energy_above_hull_meV_per_atom": 199, "magnetic_order": "none"}, "notes_on_the_results": {"notes": ["The plasma frequency is 4.45 eV along c, 3.31 along a and 2.82 along b, with a root mean square of 3.59. On their own k-mesh, these sums have 0.72 states per eV and atom at the Fermi level.", "The resistivity times λ is 7.56 × 10⁻¹⁶ Ω m² along c, 12.0 along a and 15.8 along b, with a harmonic mean of 10.8."]}, "run_times": {"this_property": ["r²SCAN single point with band energies (8 atoms, 576 k-points, bands at 171 k-points): 13 s on 4 vCPUs (AMD EPYC).", "r²SCAN single point with band energies, 4 runs (8 atoms, 576 k-points): from 9 s (bands at 452 k-points) to 14 s (bands at 1,120 k-points) on 16 vCPUs (AMD EPYC), summing to 43 s.", "BoltzTraP2, band interpolation and Boltzmann transport, 3 runs (8 atoms): from 5 s (6 bands, 171 irreducible k-points) to 10 s (7 bands, 1,120 irreducible k-points) on 4 vCPUs (AMD EPYC), summing to 21 s.", "Together these used 14 vCPU-minutes."]}}